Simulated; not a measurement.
{"material": "amorphous Ta₂O₅ on monolayer MoS₂", "family": "amorphous insulators on monolayer channels", "design": {"channel": "MoS2", "host": "Ta", "guest": null, "share": 0.1, "nitrogen": 0}, "what": "one periodic stack of amorphous Ta₂O₅ and monolayer MoS₂, with two interfaces", "formula": "Mo12Ta30H8O79S24", "method": "A stack is periodic, with one perfect trigonal prismatic sheet of 12 formula units between the two faces of a film of the insulator. The film was melted and quenched alone by the learned potential PET-MAD, with every mass set to 25 u, and four hydrogens on each face, which extra anions balance (two H₂O in an oxide). Restraints kept it within 21 Å, the anions apart, and each hydrogen on an anion near its face. That potential, with D3's dispersion, laid the sheet on the film and set the stack's height. Then r²SCAN+rVV10 relaxed its atoms for up to about eight steps at Γ, and r²SCAN at one other k-point lined up the sheet and the film's middle by the potentials at their atoms. The insulator's edges are medians over 6 cells of the glass alone, which PET-MAD quenched and r²SCAN relaxed. They are from PBE0 with 1/ε∞ of exact exchange, in one snapshot of PET-MAD's zero-point and 300 K vibrations. The sheet is cut from the 2H crystal, as r²SCAN+rVV10 relaxes that. Its edges are the free sheet's in HSE06, each moved as spin–orbit coupling moves r²SCAN's. The code is our DFT code, but for the crystal, the spin–orbit shifts and the glass's ε∞, which are VASP's.", "check_against_measurements": {"summary": "This method failed its check, against 20 barriers for holes by photoemission on MoS₂ and WS₂ of one or more layers. A change of insulator was 1.31 eV off (root mean square), where 0.5 was allowed and predicting no change gives 1.28. The values were 1.0 eV off, and the worst, one each of TiO₂ and ZnO, 2.5 eV. Three changes of channel on silica were 0.95 eV off, against 0.57. Six conduction edges by internal photoemission were from 0.4 eV too low to 1.4 eV too high. These figures are from before hydrogen was tethered to the anions in the melt. The channel's gap, which the barrier for electrons subtracts, is unchecked, as are the density, the permittivity and the bonds.", "properties": {}}, "caveats": ["The barriers rest on the dipoles of the film's faces, which the potential and the assumed amount of hydrogen set, and the standard errors leave that out. The potential feels no long-range field, and nothing keeps a film unpolarised. So a stack's barriers are for the film's middle, between faces whose own can differ by 2 eV. An insulator that is grown on a sheet may meet it quite differently, and its screening of the sheet's gap isn't included.", "A stack has a gap if r²SCAN gives it over 0.3 eV at its one k-point. The others are averaged in, and the mean is unsound if they are the majority.", "By our own rule, a cell is partly crystallised if its cations' strongest Bragg peak is over half a perfect crystal's. Glassy ones have 0.15 to 0.4 of it, and some lie between.", "The hybrid's gaps of these glasses can miss those of real films by about 2 eV either way. Silica's is 9.9 eV against a measured 8.9 (Afanas'ev and Stesmans, 2000).", "The quick quench leaves defects in some films, such as molecules of water, or silicon with under four anions."], "this_stack": {"electron_barrier_ev": 1.812, "hole_barrier_ev": 1.779, "r2scan_gap_at_one_k_point_ev": 2.136}, "mean_of_all_stacks": {"electron_barrier_ev": 1.16, "hole_barrier_ev": 2.431, "percent_with_a_gap": 100.0}, "partly_crystallised": false, "strongest_bragg_peak_of_the_cations": 0.231, "closest_pair_across_without_hydrogen": {"atoms": "S–O", "angstrom": 3.08}, "hydrogens_on_no_anion": 0, "oxygens_with_two_or_more_hydrogens": 1, "quench_ps": 14.4, "structure_from_learned_potential": {"lattice_angstrom": [[11.0, 0.0, 0.0], [-5.5, 9.526, 0.0], [0.0, 0.0, 27.056]], "sites_fractional": [["Mo", 0.1575, 0.6699, 0.0587], ["S", 0.8256, 0.3371, 0.0015], ["S", 0.8251, 0.3371, 0.1164], ["Mo", 0.3237, 0.0034, 0.0583], ["S", 0.9908, 0.6697, 0.0013], ["S", 0.9913, 0.6707, 0.1161], ["Mo", 0.158, 0.1699, 0.0587], ["S", 0.825, 0.8367, 0.0013], ["S", 0.826, 0.8375, 0.1163], ["Mo", 0.3239, 0.502, 0.0594], ["S", 0.9916, 0.1701, 0.0014], ["S", 0.9916, 0.1699, 0.1162], ["Mo", 0.492, 0.8377, 0.059], ["S", 0.158, 0.5026, 0.0017], ["S", 0.1575, 0.5034, 0.1164], ["Mo", 0.4917, 0.3377, 0.0592], ["S", 0.1574, 0.0035, 0.0009], ["S", 0.1579, 0.0037, 0.1159], ["Mo", 0.6597, 0.6702, 0.0591], ["S", 0.3251, 0.337, 0.0017], ["S", 0.3242, 0.336, 0.1166], ["Mo", 0.8253, 0.0031, 0.0588], ["S", 0.4908, 0.6693, 0.0028], ["S", 0.4922, 0.6706, 0.1162], ["Mo", 0.6596, 0.1699, 0.0589], ["S", 0.325, 0.8365, 0.0012], ["S", 0.3244, 0.8387, 0.1156], ["Mo", 0.8249, 0.5033, 0.0589], ["S", 0.4925, 0.1713, 0.0022], ["S", 0.4915, 0.1695, 0.1159], ["Mo", 0.9914, 0.8369, 0.0586], ["S", 0.6586, 0.5035, 0.0016], ["S", 0.6589, 0.5037, 0.1166], ["Mo", 0.9912, 0.3361, 0.0589], ["S", 0.6588, 0.003, 0.0014], ["S", 0.659, 0.0035, 0.1164], ["O", 0.9502, 0.169, 0.6939], ["O", 0.8965, 0.342, 0.7656], ["O", 0.4987, 0.2468, 0.6198], ["Ta", 0.9547, 0.3395, 0.6988], ["O", 0.9749, 0.3775, 0.5318], ["Ta", 0.4858, 0.2177, 0.2844], ["O", 0.997, 0.7271, 0.628], ["Ta", 0.4139, 0.0874, 0.485], ["O", 0.5282, 0.7835, 0.8123], ["O", 0.3056, 0.7556, 0.3381], ["Ta", 0.1592, 0.844, 0.5833], ["O", 0.5064, 0.9697, 0.6993], ["O", 0.6988, 0.4861, 0.3776], ["O", 0.1808, 0.7774, 0.2655], ["O", 0.1187, 0.0446, 0.6866], ["O", 0.405, 0.4853, 0.6569], ["O", 0.7813, 0.0404, 0.43], ["Ta", 0.5857, 0.6475, 0.8311], ["O", 0.5224, 0.1767, 0.4228], ["Ta", 0.551, 0.8361, 0.4915], ["O", 0.7254, 0.5095, 0.6264], ["O", 0.9391, 0.1443, 0.5713], ["O", 0.3777, 0.1677, 0.8013], ["O", 0.072, 0.9553, 0.5722], ["O", 0.0257, 0.0384, 0.3859], ["Ta", 0.9024, 0.9554, 0.5592], ["O", 0.6882, 0.3469, 0.8193], ["O", 0.4222, 0.135, 0.7024], ["Ta", 0.621, 0.3855, 0.5714], ["O", 0.4192, 0.7204, 0.7136], ["O", 0.3591, 0.7255, 0.2144], ["Ta", 0.9204, 0.9786, 0.6966], ["Ta", 0.5585, 0.8822, 0.7527], ["O", 0.7107, 0.9806, 0.5332], ["O", 0.7247, 0.9167, 0.728], ["O", 0.1541, 0.4488, 0.7182], ["O", 0.4936, 0.2515, 0.5208], ["O", 0.2811, 0.6359, 0.6219], ["O", 0.2799, 0.8727, 0.6356], ["O", 0.0295, 0.892, 0.8609], ["O", 0.1244, 0.8659, 0.3672], ["O", 0.4453, 0.51, 0.2328], ["O", 0.5455, 0.7525, 0.6227], ["Ta", 0.6746, 0.1387, 0.4141], ["Ta", 0.5335, 0.1677, 0.8247], ["O", 0.4666, 0.0322, 0.2652], ["O", 0.7579, 0.4968, 0.5212], ["O", 0.7159, 0.5027, 0.7303], ["O", 0.8725, 0.7427, 0.4416], ["Ta", 0.9771, 0.8407, 0.7947], ["O", 0.9466, 0.9891, 0.4894], ["O", 0.4887, 0.3683, 0.3197], ["Ta", 0.265, 0.1062, 0.7343], ["O", 0.7528, 0.2192, 0.4797], ["O", 0.4393, 0.6965, 0.5346], ["Ta", 0.3367, 0.4764, 0.7205], ["O", 0.4663, 0.551, 0.772], ["O", 0.5144, 0.9886, 0.4783], ["O", 0.5684, 0.0423, 0.7912], ["O", 0.5657, 0.5094, 0.4524], ["O", 0.0141, 0.5393, 0.3646], ["O", 0.7856, 0.7557, 0.5457], ["O", 0.4575, 0.7637, 0.43], ["O", 0.5084, 0.4564, 0.8544], ["O", 0.0002, 0.4145, 0.6317], ["O", 0.9549, 0.6449, 0.7988], ["Ta", 0.4258, 0.8161, 0.6473], ["O", 0.4616, 0.5783, 0.3647], ["Ta", 0.568, 0.1432, 0.6528], ["Ta", 0.4959, 0.4406, 0.3862], ["O", 0.7947, 0.2846, 0.3745], ["O", 0.2407, 0.4418, 0.5648], ["O", 0.1205, 0.6717, 0.553], ["O", 0.3042, 0.9578, 0.5366], ["Ta", 0.1075, 0.5004, 0.5762], ["Ta", 0.8603, 0.9255, 0.4259], ["O", 0.5244, 0.7991, 0.2922], ["O", 0.615, 0.7121, 0.8965], ["O", 0.8902, 0.7816, 0.7138], ["O", 0.4383, 0.2644, 0.2243], ["Ta", 0.5332, 0.7891, 0.3636], ["O", 0.9481, 0.5342, 0.7055], ["O", 0.7158, 0.8257, 0.3726], ["O", 0.8568, 0.921, 0.6327], ["O", 0.9679, 0.9949, 0.7708], ["Ta", 0.8085, 0.1929, 0.5412], ["O", 0.541, 0.993, 0.6109], ["Ta", 0.8589, 0.6225, 0.6736], ["O", 0.3197, 0.1026, 0.3254], ["Ta", 0.8168, 0.4539, 0.3397], ["O", 0.1659, 0.9246, 0.7673], ["O", 0.5771, 0.9844, 0.3691], ["O", 0.5026, 0.1093, 0.89], ["O", 0.7679, 0.7256, 0.8103], ["O", 0.7437, 0.2469, 0.6819], ["Ta", 0.2111, 0.072, 0.3836], ["Ta", 0.8303, 0.4736, 0.7721], ["Ta", 0.7355, 0.6381, 0.4871], ["O", 0.9141, 0.6244, 0.3019], ["O", 0.2813, 0.2895, 0.7369], ["O", 0.7105, 0.2527, 0.583], ["Ta", 0.4237, 0.5714, 0.5914], ["O", 0.32, 0.2743, 0.3976], ["Ta", 0.3789, 0.8362, 0.2727], ["O", 0.2481, 0.0338, 0.4478], ["O", 0.6877, 0.3195, 0.2916], ["O", 0.6803, 0.7841, 0.4685], ["Ta", 0.1035, 0.7154, 0.3309], ["O", 0.5273, 0.4945, 0.5632], ["H", 0.2712, 0.691, 0.1973], ["H", 0.4666, 0.5289, 0.2675], ["H", 0.4186, 0.5773, 0.2219], ["H", 0.4333, 0.3518, 0.2214], ["H", 0.4982, 0.1385, 0.9236], ["H", 0.4464, 0.3833, 0.832], ["H", 0.5651, 0.6896, 0.9275], ["H", 0.1206, 0.9537, 0.8744]]}, "structure_after_r2scan": {"lattice_angstrom": [[11.0, 0.0, 0.0], [-5.5, 9.526, 0.0], [0.0, 0.0, 27.056]], "sites_fractional": [["Mo", 0.1647, 0.7104, 0.0582], ["S", 0.8316, 0.3767, 0.0003], ["S", 0.831, 0.3764, 0.1159], ["Mo", 0.3308, 0.0432, 0.0579], ["S", 0.998, 0.7099, 0.0003], ["S", 0.9978, 0.7101, 0.1158], ["Mo", 0.1649, 0.2102, 0.0581], ["S", 0.8315, 0.8767, 0.0002], ["S", 0.8316, 0.8764, 0.1159], ["Mo", 0.331, 0.5429, 0.0585], ["S", 0.9979, 0.2098, 0.0005], ["S", 0.9979, 0.2097, 0.1159], ["Mo", 0.498, 0.8774, 0.0584], ["S", 0.1646, 0.5433, 0.0007], ["S", 0.1641, 0.5431, 0.1159], ["Mo", 0.4983, 0.3776, 0.0582], ["S", 0.1644, 0.0436, 0.0002], ["S", 0.1647, 0.0434, 0.1158], ["Mo", 0.6655, 0.7099, 0.058], ["S", 0.3314, 0.3772, 0.0005], ["S", 0.3314, 0.3764, 0.1161], ["Mo", 0.8312, 0.0429, 0.0582], ["S", 0.4972, 0.71, 0.0013], ["S", 0.4994, 0.7102, 0.1157], ["Mo", 0.6653, 0.2098, 0.058], ["S", 0.3312, 0.8766, 0.0004], ["S", 0.3313, 0.878, 0.1158], ["Mo", 0.8312, 0.5431, 0.0581], ["S", 0.4982, 0.2108, 0.0009], ["S", 0.4984, 0.2099, 0.1154], ["Mo", 0.998, 0.8768, 0.058], ["S", 0.665, 0.5433, 0.0003], ["S", 0.665, 0.5435, 0.1161], ["Mo", 0.9976, 0.3764, 0.0582], ["S", 0.6647, 0.0429, 0.0004], ["S", 0.6648, 0.0435, 0.1161], ["O", 0.951, 0.1563, 0.6942], ["O", 0.8995, 0.3296, 0.7655], ["O", 0.5023, 0.2384, 0.6211], ["Ta", 0.9584, 0.3282, 0.6989], ["O", 0.9795, 0.3651, 0.5309], ["Ta", 0.4783, 0.2052, 0.2845], ["O", 0.0016, 0.7205, 0.6304], ["Ta", 0.4099, 0.0748, 0.485], ["O", 0.5264, 0.7638, 0.8118], ["O", 0.3013, 0.7411, 0.339], ["Ta", 0.1612, 0.8315, 0.5844], ["O", 0.5107, 0.9585, 0.6999], ["O", 0.6933, 0.4742, 0.3776], ["O", 0.1771, 0.7637, 0.2669], ["O", 0.1164, 0.0283, 0.6851], ["O", 0.4093, 0.473, 0.6563], ["O", 0.7766, 0.0271, 0.4301], ["Ta", 0.5862, 0.6301, 0.8303], ["O", 0.5194, 0.1685, 0.4232], ["Ta", 0.5487, 0.8253, 0.4915], ["O", 0.7308, 0.4998, 0.6252], ["O", 0.9386, 0.1308, 0.5712], ["O", 0.3694, 0.1481, 0.8013], ["O", 0.0737, 0.9442, 0.5725], ["O", 0.02, 0.0252, 0.386], ["Ta", 0.9054, 0.9438, 0.5593], ["O", 0.6827, 0.3292, 0.8163], ["O", 0.4183, 0.1178, 0.7022], ["Ta", 0.6217, 0.3721, 0.5711], ["O", 0.4233, 0.7091, 0.7137], ["O", 0.3584, 0.7218, 0.2125], ["Ta", 0.92, 0.9655, 0.6966], ["Ta", 0.5599, 0.8707, 0.7542], ["O", 0.7069, 0.9712, 0.5328], ["O", 0.73, 0.9098, 0.7311], ["O", 0.1568, 0.437, 0.7181], ["O", 0.4903, 0.2377, 0.5219], ["O", 0.2842, 0.6242, 0.6217], ["O", 0.2836, 0.8617, 0.6361], ["O", 0.0355, 0.8761, 0.8594], ["O", 0.1205, 0.8513, 0.3692], ["O", 0.4391, 0.5005, 0.2373], ["O", 0.5493, 0.7417, 0.6225], ["Ta", 0.6689, 0.1255, 0.4145], ["Ta", 0.527, 0.1526, 0.8255], ["O", 0.4621, 0.021, 0.2658], ["O", 0.7568, 0.4834, 0.5202], ["O", 0.7165, 0.4923, 0.7297], ["O", 0.8671, 0.7294, 0.4415], ["Ta", 0.9792, 0.8254, 0.7936], ["O", 0.944, 0.977, 0.4893], ["O", 0.4803, 0.3523, 0.3213], ["Ta", 0.2599, 0.0852, 0.7342], ["O", 0.7523, 0.2105, 0.4794], ["O", 0.4385, 0.6864, 0.5351], ["Ta", 0.3376, 0.459, 0.7198], ["O", 0.4644, 0.533, 0.7718], ["O", 0.5132, 0.9788, 0.4762], ["O", 0.5606, 0.0233, 0.7941], ["O", 0.5613, 0.498, 0.453], ["O", 0.0075, 0.5266, 0.3666], ["O", 0.7871, 0.7444, 0.5459], ["O", 0.4519, 0.7475, 0.4308], ["O", 0.5054, 0.4369, 0.8531], ["O", 0.0037, 0.4011, 0.6313], ["O", 0.9548, 0.6279, 0.7989], ["Ta", 0.4296, 0.8039, 0.6481], ["O", 0.4539, 0.563, 0.3648], ["Ta", 0.5689, 0.131, 0.6538], ["Ta", 0.4889, 0.4266, 0.3871], ["O", 0.788, 0.2698, 0.3739], ["O", 0.2441, 0.4284, 0.5648], ["O", 0.1204, 0.6588, 0.5545], ["O", 0.3052, 0.9441, 0.537], ["Ta", 0.1105, 0.4869, 0.5758], ["Ta", 0.855, 0.9114, 0.4262], ["O", 0.5174, 0.7842, 0.2927], ["O", 0.6124, 0.6936, 0.896], ["O", 0.8881, 0.7701, 0.7149], ["O", 0.4263, 0.2532, 0.2256], ["Ta", 0.5254, 0.7743, 0.364], ["O", 0.9461, 0.5192, 0.7045], ["O", 0.7081, 0.8111, 0.3735], ["O", 0.8559, 0.9091, 0.6331], ["O", 0.9827, 0.9872, 0.7713], ["Ta", 0.8092, 0.182, 0.5404], ["O", 0.5439, 0.9825, 0.6117], ["Ta", 0.8582, 0.6106, 0.6739], ["O", 0.3129, 0.0895, 0.3263], ["Ta", 0.8102, 0.4404, 0.3397], ["O", 0.1646, 0.8994, 0.7635], ["O", 0.5708, 0.97, 0.3702], ["O", 0.5043, 0.1074, 0.8924], ["O", 0.7688, 0.7106, 0.8099], ["O", 0.7452, 0.236, 0.682], ["Ta", 0.2054, 0.0581, 0.3844], ["Ta", 0.8296, 0.4587, 0.7713], ["Ta", 0.7318, 0.6246, 0.4876], ["O", 0.9114, 0.6095, 0.3019], ["O", 0.2787, 0.272, 0.7352], ["O", 0.7122, 0.2433, 0.5821], ["Ta", 0.4261, 0.5599, 0.5914], ["O", 0.3144, 0.2598, 0.3994], ["Ta", 0.3744, 0.8251, 0.2724], ["O", 0.243, 0.019, 0.4487], ["O", 0.6804, 0.3091, 0.2912], ["O", 0.6783, 0.7733, 0.4696], ["Ta", 0.1007, 0.7012, 0.3328], ["O", 0.5325, 0.4865, 0.5626], ["H", 0.2698, 0.6843, 0.1954], ["H", 0.4624, 0.5217, 0.2718], ["H", 0.4181, 0.5712, 0.2253], ["H", 0.4238, 0.3425, 0.2246], ["H", 0.4964, 0.1496, 0.923], ["H", 0.4396, 0.3682, 0.8301], ["H", 0.5561, 0.6949, 0.9231], ["H", 0.0829, 0.965, 0.8761]]}, "definitions": "The barrier for holes is the channel's valence edge less the insulator's, and that for electrons is the insulator's conduction edge less the channel's. By our own rule, the glass's valence edge passes over one filled level for every 20 anions, which in oxides usually puts it 0.2 to 0.7 eV under the highest, and with nitrogen can put it further. Its conduction edge passes over up to as many empty levels that are spread over fewer than ten atoms.", "run_times": ["r²SCAN and HSE06 on the channel in our DFT code, 2 runs (3 to 12 atoms): 8 to 30 s each on 16 vCPUs (AMD EPYC, Intel Xeon).", "melt, quench and vibrations of the glass with PET-MAD, 6 runs (98 atoms): 900 to 1,981 s each on 4 vCPUs (AMD EPYC, Intel Xeon).", "r²SCAN relaxation of the glass in our DFT code, 6 runs (98 atoms): 135 to 507 s each on 16 vCPUs (AMD EPYC, Intel Xeon).", "levels of the glass in our DFT code, once with HSE06 and twice with dielectric-dependent PBE0, 6 runs (98 atoms): 205 to 414 s each on 16 vCPUs (AMD EPYC).", "melt and quench of the film with PET-MAD, 16 runs (117 atoms): 723 to 2,313 s each on 4 vCPUs (AMD EPYC, Intel Xeon).", "relaxation of the sheet on the film with PET-MAD and D3, 16 runs (153 atoms): 274 to 653 s each on 4 vCPUs (AMD EPYC, Intel Xeon).", "r²SCAN+rVV10 relaxation of the stack in our DFT code, 16 runs (153 atoms): 65 to 194 s each on 16 vCPUs (AMD EPYC, Intel Xeon)."]}